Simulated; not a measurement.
{"formula": "AgCoO2", "space_group": "P6_3/mmc", "property": "infrared spectrum", "method": {"name": "r²SCAN+U (U = 2.3 eV on Co), from the harmonic vibrations at Γ and the Born charges", "program": "dft", "known_error": "In our tests of r²SCAN on 200 measured infrared and Raman lines of 41 crystals, half of the frequencies were within 1.6% and nine in ten within 7%, soft ones worst, but no intensity was compared with a measurement."}, "notes": ["By symmetry, the optical modes are A1g + E1g + 2E2g, seen in Raman spectra alone; 2A2u + 2E1u, seen in infrared spectra alone; and 2B1g + 2B2u + 2E2u, seen in neither.", "The lines are at their harmonic, transverse frequencies. Stability away from Γ wasn't calculated. Only some are described one by one, mostly the strongest. Intensities are areas, averaged over directions and for a mole of the formula as it's written. A relative one has the largest as 100, and is null where symmetry forbids the line. Brackets give the direction of the field that is absorbed. Only the main shares of the kinetic energy are given. A line with no motion named may still stretch bonds.", "The remaining notes are on the crystal's structure and ground state.", "r²SCAN+U puts Cu's and Ag's filled d levels too high, so such a compound's gap is typically 0.8 to 1.5 eV too narrow, and can close."], "values": {"infrared_active_lines": 4, "strongest_line_cm-1": 594, "its_intensity_km_per_mol": 1184, "total_intensity_km_per_mol": 1474, "highest_polar_longitudinal_frequency_cm-1": 711, "lines": [{"frequency_cm-1": 39, "symmetry": "E2u", "relative_intensity": null, "raman_active": false, "kinetic_energy": "Co 66%, O 34%"}, {"frequency_cm-1": 299, "symmetry": "A2u (∥ c)", "relative_intensity": 3, "raman_active": false, "kinetic_energy": "Co 48%, Ag 44%"}, {"frequency_cm-1": 594, "symmetry": "E1u (⊥ c)", "relative_intensity": 100, "raman_active": false, "kinetic_energy": "O 68%, Co 32%", "motion": "stretches Co–O"}, {"frequency_cm-1": 685, "symmetry": "A2u (∥ c)", "relative_intensity": 20, "raman_active": false, "kinetic_energy": "O 76%, Co 23%", "motion": "stretches Co–O"}, {"frequency_cm-1": 689, "symmetry": "B1g", "relative_intensity": null, "raman_active": false, "kinetic_energy": "O 96%"}], "all_absorbing_lines_cm-1": [90, 299, 594, 685], "their_relative_intensities": [1, 3, 100, 20]}, "structure": {"cell": {"a": 2.867, "c": 12.254}, "sites": [["Ag", "2c", "1/3", "2/3", 0.25], ["Co", "2a", 0, 0, 0], ["O", "4f", "1/3", "2/3", 0.0784]], "relaxed_in": "r²SCAN+U (U = 2.3 eV on Co)", "starting_structure": "a calculated one from the Materials Project"}, "ground_state": {"method": "r²SCAN+U", "program": "dft", "energy_above_hull_meV_per_atom": 0, "magnetic_order": "none"}, "notes_on_the_results": {"notes": ["The Born charges, as means over directions and each element's atoms, are 1.17 for Ag, 2.28 for Co and −1.73 for O."]}, "run_times": {"this_property": ["r²SCAN+U DFPT Γ-point phonons, permittivity and Born charges with their ground state (8 atoms, 300 k-points, 400-point k-mesh for the field's response in a reduced basis): 97 s on 16 vCPUs (AMD EPYC)."]}}